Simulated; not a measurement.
{"formula": "BiTeSe3", "space_group": "P2_1/m", "property": "phonon spectrum", "method": {"name": "harmonic phonons by finite displacements in r²SCAN+rVV10", "program": "Our DFT code for the forces and phonopy 4.13 for the dynamical matrices, with our own scripts for the force constants, their interpolation and the sums", "known_error": "In our tests of r²SCAN, 11 of 136 crystals with a measured structure had an imaginary mode, and in 7 crystals whose lowest mode was at 20i to 73i cm⁻¹, VASP's lay within 9 cm⁻¹ of it. Those tests had phonopy's usual interpolation, and not this one, which hasn't been tested against measurement. It's least sure for the softest sound waves, which it can make too stiff or too soft, above all in layers, chains or molecules."}, "notes": ["The force constants are from frozen waves at 8 distinct wavevectors, on a superlattice that is at least 8 Å across.", "The electrons are smeared by 0.15 eV, which weakens any anomaly that comes from the Fermi surface.", "The zone's boundary is listed only where a wave doubles the cell.", "In a metal an imaginary mode can depend on the functional: in our test on a compound without moments, one of about 70i cm⁻¹ in r²SCAN was a real 75 in PBEsol.", "The k-points can move a metal's low modes far: in our tests a denser mesh raised one by half in one metal, and made a large imaginary one real in another.", "A negative frequency is an imaginary one.", "Wavevectors q are in the reciprocal axes of the conventional cell.", "The vibrations are calculated without spin–orbit coupling, which can shift them with such heavy atoms."], "caution": "Some of these results are doubtful; see the notes after them.", "structure": {"cell": {"a": 6.873, "b": 4.35, "c": 10.546, "beta": 99.24}, "sites": [["Bi", "2e", 0.2367, 0.25, 0.488], ["Te", "2e", 0.3842, 0.25, 0.8508], ["Se", "2e", 0.5661, 0.25, 0.3326], ["Se", "2e", 0.7227, 0.25, 0.9726], ["Se", "2e", 0.951, 0.25, 0.6608]], "relaxed_in": "r²SCAN+rVV10", "starting_structure": "a calculated one from the Alexandria database"}, "values": {"has_imaginary_modes": true, "most_imaginary_frequency_cm-1": -80, "most_imaginary_at": "q = (0, 1/2, 1/2)", "highest_frequency_cm-1": 240, "optical_frequencies_at_gamma_cm-1": [-80, 29, 36, 38, 40, 52, 52, 65, 69, 75, 89, 98, 101, 102, 104, 115, 117, 121, 126, 127, 129, 131, 137, 159, 161, 234, 240], "frequencies_at_zone_boundary_cm-1": {"q = (0, 1/2, 1/2)": [-80, -80, 21, 21, 41, 41, 51, 51, 59, 59, 65, 65, 72, 72, 82, 82, 94, 94, 104, 104, 123, 123, 128, 128, 134, 134, 142, 142, 228, 228], "q = (1/2, 0, 1/2)": [-75, 13, 19, 25, 34, 36, 40, 48, 56, 65, 67, 69, 70, 71, 92, 97, 100, 102, 107, 116, 116, 124, 125, 128, 139, 146, 153, 156, 234, 240], "q = (1/2, 0, 0)": [-75, -39, 20, 22, 33, 37, 38, 46, 52, 55, 63, 65, 69, 71, 89, 96, 99, 102, 109, 117, 121, 126, 128, 130, 137, 146, 149, 153, 232, 239], "q = (0, 0, 1/2)": [-69, -29, 12, 24, 28, 38, 39, 53, 54, 54, 56, 74, 79, 88, 95, 98, 103, 104, 109, 118, 121, 125, 128, 131, 135, 141, 155, 158, 231, 240], "q = (0, 1/2, 0)": [-62, -62, 33, 33, 40, 40, 54, 54, 61, 61, 67, 67, 76, 76, 89, 89, 94, 94, 103, 103, 116, 116, 130, 130, 140, 140, 143, 143, 230, 230], "q = (1/2, 1/2, 0)": [-62, -62, 36, 36, 41, 41, 47, 47, 57, 57, 68, 68, 78, 78, 85, 85, 96, 96, 102, 102, 119, 119, 127, 127, 135, 135, 148, 148, 229, 229], "q = (1/2, 1/2, 1/2)": [-38, -38, 33, 33, 45, 45, 46, 46, 53, 53, 66, 66, 82, 82, 85, 85, 95, 95, 104, 104, 117, 117, 121, 121, 140, 140, 149, 149, 229, 229]}, "dispersion_cm-1": {"(ζ, 0, 0)": {"ζ = 0": [-80, 0, 0, 0, 29, 36, 38, 40, 51, 52, 65, 69, 75, 89, 98, 101, 102, 104, 115, 117, 121, 126, 127, 129, 131, 137, 159, 161, 234, 240], "ζ = 1/4*": [-77, -22, 15, 22, 29, 39, 40, 41, 46, 52, 67, 69, 73, 86, 95, 100, 101, 102, 110, 116, 118, 124, 128, 129, 134, 140, 155, 157, 232, 239], "ζ = 1/2": [-75, -39, 20, 22, 33, 37, 38, 46, 52, 55, 63, 65, 69, 71, 89, 96, 99, 102, 109, 117, 121, 126, 128, 130, 137, 146, 149, 153, 232, 239]}, "(0, ζ, 0)": {"ζ = 0": [-80, 0, 0, 0, 29, 36, 38, 40, 51, 52, 65, 69, 75, 89, 98, 101, 102, 104, 115, 117, 121, 126, 127, 129, 131, 137, 159, 161, 234, 240], "ζ = 1/4*": [-45, -9, 15, 24, 37, 46, 50, 53, 59, 67, 70, 80, 88, 88, 91, 96, 98, 101, 103, 108, 109, 118, 120, 124, 128, 132, 147, 149, 229, 235], "ζ = 1/2": [-62, -62, 33, 33, 40, 40, 54, 54, 61, 61, 67, 67, 76, 76, 89, 89, 94, 94, 103, 103, 116, 116, 130, 130, 140, 140, 143, 143, 230, 230]}, "(0, 0, ζ)": {"ζ = 0": [-80, 0, 0, 0, 29, 36, 38, 40, 51, 52, 65, 69, 75, 89, 98, 101, 102, 104, 115, 117, 121, 126, 127, 129, 131, 137, 159, 161, 234, 240], "ζ = 1/4*": [-75, -23, 9, 16, 32, 38, 39, 46, 52, 54, 59, 70, 78, 89, 98, 99, 103, 104, 113, 118, 119, 124, 130, 130, 133, 139, 157, 159, 233, 240], "ζ = 1/2": [-69, -29, 12, 24, 28, 38, 39, 53, 54, 54, 56, 74, 79, 88, 95, 98, 103, 104, 109, 118, 121, 125, 128, 131, 135, 141, 155, 158, 231, 240]}}, "density_of_states": {"bin_width_cm-1": 20, "percent_of_modes": [3, 10, 13, 12, 14, 16, 13, 7, 0, 0, 0, 7, 0], "percent_imaginary": 5.2}, "mean_frequency_cm-1": null, "zero_point_energy_meV_per_atom": null, "vibrational_entropy_J_per_K_mol_atoms": null, "isochoric_heat_capacity_J_per_K_mol_atoms": null}, "ground_state": {"method": "r²SCAN+rVV10", "program": "our DFT code", "energy_above_hull_meV_per_atom": 127, "magnetic_order": "none"}, "notes_on_the_results": {"notes": ["For the interpolation, each force constant is shared among its pair's periodic images, with weights that fall as the seventh power of their distance, and the shares are then adjusted to meet Born and Huang's conditions of rotational invariance and zero stress. That leaves the modes at the superlattice's own wavevectors as they were calculated.", "The imaginary modes weren't calculated again with more k-points, although too few can make one where the bands are steep.", "There are imaginary modes at 8 of the 8 wavevectors that were calculated. The lowest calculated mode is 80i cm⁻¹ at q = (0, 1/2, 1/2). It has 90% of its kinetic energy on Se. Se moves furthest. So the crystal, as calculated, would distort at 0 K, unless zero-point motion prevents it. Heat can make such a structure stable, which harmonic phonons can't show.", "The sums over the modes don't count as values, since they need every mode to be real. With every imaginary mode, which is 5.2% of all, taken as a real one of the same size, the sums over the zone give a mean frequency of 95 cm⁻¹, a zero-point energy of 17.6 meV per atom, and at 298 K an entropy of 49.0 and a heat capacity of 24.4 J/(K·mol of atoms). The lowest gap in the spectrum runs from 161 to 227 cm⁻¹.", "The dispersion's lines are in the reciprocal axes of the conventional cell, and run from Γ up to the wave that doubles the primitive cell. A point with * is interpolated, which is least sure for the lowest branches, and can make a real mode imaginary, or an imaginary one real. On a superlattice under 10 Å across, a low mode with * can be off by half or more, as one was in our test of HfVGe."]}, "run_times": {"this_property": ["Our DFT code, r²SCAN+rVV10 single point, 83 runs: from 12 s (10 atoms, 240 k-points) to 89 s (20 atoms, 120 k-points) on 16 vCPUs, summing to 73 min.", "phonopy, phonon spectrum and thermal properties from given force constants (10 atoms): 2 s on 4 vCPUs (Intel Xeon).", "phonopy, phonon spectrum and thermal properties from given force constants (10 atoms): 2 s on 1 vCPU (Intel Xeon).", "phonopy, phonon density of states from given force constants (10 atoms): 1 s on 1 vCPU (Intel Xeon).", "phonopy, phonon dispersion from given force constants (10 atoms): 1 s on 1 vCPU (Intel Xeon).", "Together these used 19 vCPU-hours."]}}